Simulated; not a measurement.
{"kind": "a ferroelectric domain wall in a random alloy", "material": "Al₀.₆₆₇Ga₀.₃₃₃N", "phase": "wurtzite (P6₃mc), whose non-polar parent has flat hexagonal layers. That phase is assumed, and needn't be the stable one, nor switch in practice", "condition": "on its own relaxed lattice", "wall": "180° wall on (10-10), the zigzag inversion boundary IDB*", "method": "Plane-wave PAW DFT at 0 K, with no applied field and no zero-point energy, in the DFT code, whose builds are named with the runs below. The main method is r²SCAN+rVV10, on whose forces the structures were relaxed. The periodic cell has 216 sites and two walls, and is 24 Å long. It holds one random arrangement (number 3), with the guests spread evenly over the planes, and its lattice is the single domain's, relaxed in the host's shape. The wall's energy is the mean of four walls, from two cells in which the domains have changed places, so that the alloy's local preference for either domain cancels. One wall was then put at four places, 2.7 Å apart, which climbing elastic bands join, with the wall held flat, so that all the rows of atoms in one plane reverse together. A wall that moves row by row meets lower barriers. The learned potential PET-MAD proposed starts and steps. It relaxed 6 shaken copies of each single domain, 11 of each place of the wall and several starting paths for each band, and DFT tried the lowest. A copy of a single domain in which a row had reversed wasn't counted, though in a rich alloy one can be lower. The values in r²SCAN, PBEsol, LDA and HSE06 are single points on the main method's structures, stretched as each one's lattice of the pure host is, which tend to agree better than separate relaxations would. In a rich alloy the pure host's stretch leaves the other methods under stress. The DFT code's energies are on a shifted 2×2×1 k-mesh, at a cutoff of 540 eV (510 in HSE06). Its search for lower electronic states was on for each of those points, which were closed shells, without spin.", "numerical_checks": "One arrangement in a small cell is only a sample. Along one series of AlScN the wall's energy strayed from a smooth trend by up to about 20%. Barriers hold only for the cell that is named, since in AlN eight lone defects' effects on one changed by 100% of their mean size, on average, in a cell of twice the area.", "series": ["The 180° wall on (10-10), the zigzag inversion boundary IDB*, in AlN alloyed with Ga, in arrangement 3, changing the share of its Al that is replaced", "The 180° wall on (10-10), the zigzag inversion boundary IDB*, in AlN with about 33% of its Al replaced, in arrangement 3, changing the guests"], "lab_check": "No measured barrier or binding energy was found, nor any directly measured wall energy, so those are unchecked. The main method met five of six marks on walls' structure and gap, which were set beforehand. At GaN's (10-10) wall one domain's Ga layers lie 7.5 pm along c from the other's N layers, against a measured 8 ± 1 (7% less), and the wall expands by 4.7 pm, against 0 ± 4, which is the miss (1.7% of the planes' spacing; Labat et al., doi:10.1021/acsnano.5b03857). That plane is lower than (11-20), as is seen. The gap there is unchanged within 0.4%, where luminescence suggests a fall of 0.55% (arXiv:1607.04036). That met its mark only barely, so small changes of a gap shouldn't be trusted. In GaN with 31% Sc, the steps between facing columns are 2% larger for the metals, and 15% smaller for N, than those imaged in a film that its authors modelled at that share (arXiv:2312.08645).", "wall_energy_mJ_per_m2": {"r²SCAN+rVV10": 297, "r²SCAN": 283, "PBEsol": 286, "LDA": 302, "HSE06": 281}, "mean_barrier_of_the_three_steps_in_both_directions_mJ_per_m2": {"r²SCAN+rVV10": 566, "r²SCAN": 565, "PBEsol": 523, "LDA": 550, "HSE06": 562}, "agreement": "The methods agree on the sign of the wall's energy, and span 7% of the largest value. The methods agree on the sign of the mean barrier to one step of the wall, and span 8% of the largest value.", "frame": "The wall lies in the xy plane, with the domain A above it and B below, and a step moves it upwards, so that B grows. From the non-polar parent, A's cations are shifted against its anions towards +x, and B's towards −x, and at a 90° wall both towards +z as well. A row is a line of atoms along x.", "steps": [{"band": 1, "cations_in_the_rows_that_reverse": {"Al": 8, "Ga": 4}, "barrier_upwards_and_downwards_eV": {"r²SCAN+rVV10": [3.303, 3.264], "r²SCAN": [3.299, 3.26], "PBEsol": [3.068, 3.032], "LDA": [3.177, 3.146], "HSE06": [3.275, 3.237]}}, {"band": 2, "cations_in_the_rows_that_reverse": {"Ga": 4, "Al": 8}, "barrier_upwards_and_downwards_eV": {"r²SCAN+rVV10": [3.265, 3.252], "r²SCAN": [3.262, 3.251], "PBEsol": [3.033, 3.022], "LDA": [3.145, 3.138], "HSE06": [3.239, 3.233]}}, {"band": 3, "cations_in_the_rows_that_reverse": {"Al": 8, "Ga": 4}, "barrier_upwards_and_downwards_eV": {"r²SCAN+rVV10": [3.463, 3.536], "r²SCAN": [3.464, 3.533], "PBEsol": [3.204, 3.272], "LDA": [3.321, 3.377], "HSE06": [3.438, 3.498]}}], "in_r²SCAN+rVV10": {"lattice_Å": {"a": 3.126, "c": 5.049}, "shift_between_the_domains_as_a_share_of_the_pure_host's": 1.035, "wall's_area_in_the_cell_Å2": 94.7, "pure_host's_wall_energy_mJ_per_m2": 257, "bonds_and_charges": {"about": "An ion's neighbours are the counter-ions within 1.27 times the mean of its three shortest bonds.", "in_a_single_domain": {"Ga": {"ions_by_number_of_neighbours": {"4": 36}, "shortest_mean_longest_bond_Å": [1.923, 1.942, 1.962], "least_and_most_Bader_charge": [1.65, 1.67]}, "N": {"least_and_most_Bader_charge": [-2.5, -1.68]}, "Al": {"ions_by_number_of_neighbours": {"4": 72}, "shortest_mean_longest_bond_Å": [1.872, 1.891, 1.91], "least_and_most_Bader_charge": [2.5, 2.5]}}, "within_2.9_Å_of_the_walls": {"Ga": {"ions_by_number_of_neighbours": {"4": 16}, "shortest_mean_longest_bond_Å": [1.909, 1.935, 2.001], "least_and_most_Bader_charge": [1.66, 1.68]}, "N": {"least_and_most_Bader_charge": [-2.5, -1.89]}, "Al": {"ions_by_number_of_neighbours": {"4": 32}, "shortest_mean_longest_bond_Å": [1.859, 1.885, 1.925], "least_and_most_Bader_charge": [2.5, 2.51]}}}}, "gap_on_the_k-mesh,_which_misses_Γ,_in_a_single_domain_and_with_the_walls_eV": {"r²SCAN+rVV10": [4.66, 4.61], "HSE06": [5.5, 5.45]}, "structure_in_r²SCAN+rVV10": {"about": "The atoms within 2.9 Å of the plane where the domains were joined, in Å.", "cell": [[10.097, 0.0, 0.0], [0.0, 9.379, 0.0], [-0.033, 1.564, 24.442]], "atoms": ["Al -0.355 6.232 -1.811", "N 2.781 6.245 -1.813", "Ga -0.357 0.002 -1.824", "N 2.791 -0.036 -1.854", "Al -0.378 3.143 -1.805", "N 2.763 3.167 -1.801", "Al 4.673 6.254 -1.808", "N 7.849 6.212 -1.841", "Al 4.678 -0.007 -1.811", "N 7.806 0.040 -1.803", "Ga 4.692 3.133 -1.811", "N 7.826 3.126 -1.778", "Al 2.192 7.810 -0.959", "N 0.273 7.779 -0.976", "Ga 2.197 1.553 -0.949", "N 0.223 1.601 -0.952", "Al 2.158 4.704 -0.944", "N 0.236 4.688 -0.937", "Ga 7.219 7.805 -0.955", "N 5.226 7.813 -0.930", "Al 7.211 1.574 -0.922", "N 5.294 1.526 -0.926", "Al 7.219 4.689 -0.944", "N 5.305 4.732 -0.930", "Ga 0.328 7.820 0.961", "N 2.317 7.860 0.917", "Ga 0.311 1.571 0.974", "N 2.301 1.559 0.989", "Al 0.335 4.681 0.945", "N 2.255 4.652 0.937", "Al 5.365 7.825 0.956", "N 7.281 7.847 0.979", "Al 5.374 1.557 0.962", "N 7.299 1.566 0.961", "Al 5.391 4.689 0.956", "N 7.301 4.656 0.930", "Al 2.888 9.384 1.831", "N -0.319 9.380 1.880", "Al 2.891 3.125 1.810", "N -0.323 3.167 1.814", "Ga 2.882 6.252 1.813", "N -0.238 6.214 1.845", "Al 7.890 9.394 1.824", "N 4.775 9.382 1.837", "Al 7.893 3.125 1.815", "N 4.783 3.128 1.817", "Ga 7.913 6.242 1.828", "N 4.828 6.251 1.830"]}, "run_times": ["r²SCAN+rVV10 relaxation of the unit cell, with starts or steps proposed by the learned potential PET-MAD, and its Berry phases (4 atoms): 26 s on 8 vCPUs (AMD EPYC).", "r²SCAN+rVV10 relaxations and elastic bands of a clean wall in the DFT code, with starts or steps proposed by the learned potential PET-MAD (36 atoms): 259 s on 8 vCPUs (AMD EPYC).", "r²SCAN+rVV10 single points, with a search for lower electronic states (36 atoms): 39 s on 8 vCPUs (AMD EPYC).", "r²SCAN+rVV10 relaxations of the alloy's two single domains, in the DFT code, with starts or steps proposed by the learned potential PET-MAD (216 atoms): 456 s on 16 vCPUs (AMD EPYC).", "r²SCAN+rVV10 relaxations of the alloy with the wall at one place, in the DFT code, with starts or steps proposed by the learned potential PET-MAD, 5 runs (216 atoms): 160 to 305 s each on 16 vCPUs (AMD EPYC, Intel Xeon).", "r²SCAN+rVV10 elastic bands of one step of the wall, in the DFT code, with starts or steps proposed by the learned potential PET-MAD, 3 runs (216 atoms): 1,186 to 1,567 s each on 16 vCPUs (AMD EPYC).", "r²SCAN+rVV10 single points, with a search for lower electronic states (216 atoms): 701 s on 16 vCPUs (Intel Xeon).", "r²SCAN relaxation of the unit cell, with starts or steps proposed by the learned potential PET-MAD, and its Berry phases (4 atoms): 22 s on 8 vCPUs (AMD EPYC).", "r²SCAN single points, with a search for lower electronic states (216 atoms): 420 s on 16 vCPUs (AMD EPYC).", "PBEsol relaxation of the unit cell, with starts or steps proposed by the learned potential PET-MAD, and its Berry phases (4 atoms): 20 s on 8 vCPUs (AMD EPYC).", "PBEsol single points, with a search for lower electronic states (216 atoms): 777 s on 16 vCPUs (Intel Xeon).", "LDA relaxation of the unit cell, with starts or steps proposed by the learned potential PET-MAD, and its Berry phases (4 atoms): 17 s on 8 vCPUs (AMD EPYC).", "LDA single points, with a search for lower electronic states (216 atoms): 343 s on 16 vCPUs (AMD EPYC).", "HSE06 relaxation of the unit cell, with starts or steps proposed by the learned potential PET-MAD (4 atoms): 19 s on 8 vCPUs (AMD EPYC).", "HSE06 single points, with a search for lower electronic states (216 atoms): 135 s on one H200."]}